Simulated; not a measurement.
{"formula": "C13H14Br2Ti", "space_group": "C2/c", "property": "band gap under pressure", "method": {"name": "r²SCAN+rVV10, from cells of slightly less and more volume with the shape and atoms relaxed, at 0 K", "program": "dft", "known_error": "In our tests of r²SCAN on nine mostly stiff crystals without moments, the gap's dE/d ln V was on average 1.0 eV from the measured one and its dE/dP 7 meV per GPa, though a soft crystal's error per GPa can be many times that."}, "notes": ["Its molecules, chains or layers are only weakly bound to one another, so the modulus, and any slope per GPa, is rough."], "caution": "Some of these results are doubtful; see the notes after them.", "values": {"gap_slope_with_pressure_meV_per_GPa": -56.4, "gap_slope_with_log_volume_eV": 0.64, "least_direct_gap_slope_with_log_volume_eV": 0.6, "hydrostatic_bulk_modulus_GPa": 11.3}, "structure": {"cell": {"a": 13.058, "b": 9.601, "c": 10.814, "beta": 112.33}, "sites": [["Ti", "4e", 0, 0.1817, 0.25], ["C", "4e", 0, 0.4984, 0.25], ["C", "8f", 0.0155, 0.3932, 0.1533], ["C", "8f", 0.0237, 0.2002, 0.4837], ["C", "8f", 0.0709, 0.3169, 0.4443], ["C", "8f", 0.0903, 0.2008, 0.0917], ["C", "8f", 0.1024, 0.4109, 0.8145], ["C", "8f", 0.1148, 0.3177, 0.1781], ["H", "8f", 0.0679, 0.1236, 0.5579], ["H", "8f", 0.0905, 0.3403, 0.8869], ["H", "8f", 0.1166, 0.3487, 0.738], ["H", "8f", 0.1491, 0.125, 0.0858], ["H", "8f", 0.158, 0.3433, 0.4827], ["H", "8f", 0.1766, 0.4722, 0.8666], ["H", "8f", 0.1957, 0.3438, 0.2508], ["Br", "8f", 0.1533, 0.008, 0.3473]], "relaxed_in": "r²SCAN+rVV10", "starting_structure": "a measured one from the Crystallography Open Database"}, "ground_state": {"method": "r²SCAN+rVV10", "program": "dft", "energy_above_hull_meV_per_atom": 114, "band_gap_eV": 1.86, "magnetic_order": "none"}, "notes_on_the_results": {"notes": ["With 2% less and more volume (steps of 0.02 in ln V), and the shape and atoms relaxed, the pressure changes by +0.25 and −0.20 GPa, which is a bulk modulus of 11.3 GPa. Each 1% of volume changes a by 0.24%, b by 0.53% and c by 0.13%, and the angles too.", "The r²SCAN+rVV10 gap changes by −12 meV when squeezed and by +13 meV when stretched, so dE/d ln V is 0.64 eV and dE/dP is −56.4 meV per GPa.", "The least direct gap changes by −11 meV when squeezed and by +13 meV when stretched, so its dE/d ln V is 0.60 eV and its dE/dP is −52.9 meV per GPa.", "A slope of under 1 eV in the volume is within the method's error, so even its sign is unsure.", "The remaining notes are on the crystal's structure and ground state.", "In our tests on crystals of molecules, so narrow a gap in r²SCAN+rVV10 was typically 25 to 40% narrower than HSE06's."]}, "run_times": {"this_property": ["r²SCAN+rVV10 relaxation in a fixed cell, 9 runs (60 atoms, 75 k-points): from 26 s (2 steps) to 88 s (7 steps) on 16 vCPUs (Intel Xeon), summing to 7.6 min.", "r²SCAN+rVV10 single point with band energies, 3 runs (60 atoms, 18 k-points, bands at 34 k-points): 15 to 22 s each on 16 vCPUs (Intel Xeon), summing to 52 s.", "Together these used 2.3 vCPU-hours."]}}